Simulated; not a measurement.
{"formula": "Sr2Au7In2", "space_group": "C2/m", "property": "Bader charges", "method": {"name": "r²SCAN, with Bader's analysis of the density", "program": "our DFT code", "known_error": "In our tests on over 100 crystals, our DFT code's and VASP's mean charges of an element differed by 0.01 e in the median, and by about 0.3 e at most, in perchlorates, where our DFT code's match a calculation with all the electrons."}, "notes": ["Sites are numbered by element in the order of the structure's list, and are given only where an element's atoms differ by 0.05 e or more.", "A Bader charge is not an oxidation state: in a salt it's usually smaller, and in an alloy it also counts how the atoms share the space.", "Our own script averages the atoms' charges, and gives any maximum of the density on a bond between two like atoms of a non-metal or metalloid to those atoms.", "Electrons between the atoms, as in an electride, count as an atom's unless the density has a maximum there.", "The values leave out spin–orbit coupling."], "structure": {"cell": {"a": 10.657, "b": 9.397, "c": 5.668, "beta": 117.49}, "sites": [["Sr", "4g", 0, 0.2269, 0], ["Au", "2c", 0, 0, 0.5], ["Au", "4i", 0.264, 0, 0.0192], ["Au", "8j", 0.1617, 0.247, 0.6529], ["In", "4i", 0.3038, 0, 0.5491]], "relaxed_in": "r²SCAN", "starting_structure": "a calculated one from the Alexandria database"}, "values": {"mean_charges_e": {"Sr": 1.45, "Au": -0.57, "In": 0.56}, "charges_of_unlike_sites_e": {"Au1": -0.48, "Au2": -0.6, "Au3": -0.58}, "mean_basin_volumes_Å3": {"Sr": 18.7, "Au": 24.4, "In": 21.8}}, "ground_state": {"method": "r²SCAN", "program": "our DFT code", "energy_above_hull_meV_per_atom": 59, "magnetic_order": "none"}, "run_times": {"this_property": ["Our DFT code, r²SCAN single point with Bader charges (11 atoms, 384 k-points): 14 s on 16 vCPUs (AMD EPYC)."]}}